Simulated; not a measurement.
{"formula": "Ba2TeF2", "space_group": "I4/mmm", "property": "surface energy and band edges", "of": {"face": "(1 0 3)", "termination": "F, with Ba at 0.57 Å beneath it as cut"}, "method": {"name": "r²SCAN+rVV10 on a slab, with HSE06 for the band edges that are marked so", "program": "dft", "known_error": "In our tests on ten faces, ionisation energies were on average 0.4 eV off in HSE06 and 0.8 in r²SCAN, and up to 1.1 and 1.7 too low (MgO), and seven faces' affinities 0.3 and 0.4 eV off on average, and up to 0.9 and 1.2; the surface energy is untested."}, "notes": ["The band edges are the crystal's own, and leave out the face's states in the gap.", "The cut breaks 9.6 Ba–Te (3.67 Å) and 4.8 Ba–F (2.64 Å) bonds per nm², for the two new faces together.", "The slab is bare and stoichiometric. A learned potential (PET-OMat) chose its cut and starting positions, from which r²SCAN+rVV10 relaxed it, with its middle held. A reconstruction may have been missed.", "The remaining notes are on the crystal's structure and ground state.", "The gap in r²SCAN+rVV10 is typically 20 to 30% too narrow, by our tests.", "With spin–orbit coupling a gap in r²SCAN+rVV10 is usually too narrow, so it needn't be nearer the real one than the gap without."], "values": {"surface_energy_J_per_m2": 0.53, "ionisation_energy_eV": 3.89, "electron_affinity_eV": 1.21, "ionisation_energy_hse06_eV": 4.11, "electron_affinity_hse06_eV": 0.91, "gap_at_face_eV": 2.23, "filled_surface_states_above_valence_top_eV": 0.45, "tensile_surface_stress_averaged_over_directions_N_per_m": 0.7, "outer_atoms_move_out_from_slab_middle_A": {"F": -0.05}}, "structure": {"cell": {"a": 4.364, "c": 13.847}, "sites": [["Ba", "4e", 0, 0, 0.3568], ["Te", "2a", 0, 0, 0], ["F", "4d", 0, 0.5, 0.25]], "relaxed_in": "r²SCAN+rVV10", "starting_structure": "a calculated one from the Alexandria database", "slab": {"atoms": 35, "thickness_A": 22.2, "surface_cell": {"a": 4.36, "b": 9.78, "gamma": 102.9}}}, "ground_state": {"method": "r²SCAN+rVV10", "program": "dft", "energy_above_hull_meV_per_atom": 0, "magnetic_order": "none"}, "notes_on_the_results": {"notes": ["The values leave out spin–orbit coupling, which takes the crystal's gap from 2.68 to 2.43 eV, and can move both band edges."]}, "run_times": {"this_property": ["The learned potential PET-OMat, first guess at the structure, which DFT may not use (5 atoms): 8 s on 4 vCPUs (Intel Xeon).", "The learned potential PET-OMat, screening and relaxations of candidate slabs, 3 runs (at most 128 atoms): from 19 s (1 face) to 2.3 min (12 faces) on 16 vCPUs (AMD EPYC), summing to 3.1 min.", "r²SCAN+rVV10 relaxation in a fixed cell, 2 runs (cell with vacuum, 5 steps): 52 s (20 atoms, 9 k-points) and 1.9 min (25 atoms, 8 k-points) on 4 vCPUs (Intel Xeon).", "r²SCAN+rVV10 relaxation in a fixed cell, 6 runs (cell with vacuum): from 18 s (20 atoms, 16 k-points, 5 steps) to 54 s (60 atoms, 6 k-points, 5 steps) on 16 vCPUs (Intel Xeon), summing to 3.8 min.", "r²SCAN+rVV10 single point, 10 runs: from 4 s (5 atoms, 120 k-points) to 98 s (25 atoms, 15 k-points, cell with vacuum) on 4 vCPUs, summing to 5.2 min.", "r²SCAN+rVV10 single point, 6 runs (cell with vacuum): from 25 s (40 atoms, 4 k-points) to 38 s (30 atoms, 15 k-points) on 16 vCPUs, summing to 3.3 min.", "r²SCAN+rVV10 single point with band energies, 4 runs (cell with vacuum): from 44 s (30 atoms, 15 k-points, bands at 32 k-points) to 86 s (60 atoms, 9 k-points, bands at 20 k-points) on 16 vCPUs (Intel Xeon), summing to 4.3 min.", "r²SCAN+rVV10 single point with band energies, 2 runs (5 atoms, bands at 1 k-point): 7 s (75 k-points) and 8 s (64 k-points) on 4 vCPUs (Intel Xeon).", "HSE06 single point with band energies (5 atoms, 64 k-points, bands at 1 k-point): 12 s on 16 vCPUs (Intel Xeon).", "HSE06 single point, 4 runs (cell with vacuum): from 18 s (20 atoms, 4 k-points) to 2.1 min (25 atoms, 9 k-points) on 16 vCPUs (Intel Xeon), summing to 5.2 min.", "Together these used 5.9 vCPU-hours.", "These runs were for 4 cuts of its faces together."]}}